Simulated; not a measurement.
{"formula": "La2Pd3Sn4Ge", "space_group": "P-4m2", "property": "electric field gradients and quadrupole couplings", "method": {"name": "r²SCAN", "program": "our DFT code", "known_error": "In our tests on 74 crystals, 83 quadrupole couplings of various elements lay typically 10% from the measured ones, and within 25% four times in five, though small ones can be far off."}, "notes": ["The gradients are for atoms at rest. Vzz is the tensor's principal value of largest size. A coupling is the size of eQVzz/h, for the isotope's tabulated quadrupole moment Q (Stone, IAEA, INDC(NDS)-0833, 2021). A site's number counts its element's sites in the structure's order.", "Spin–orbit coupling is left out, which can move the gradients at and beside Sn. In our tests it moved some heavy elements' by next to nothing, and Bi's in Bi₂Se₃ by over half."], "caution": "Some of these results are doubtful; see the notes after them.", "values": {"sites": {"La": {"Vzz_1e21_V_per_m2": -4.44, "asymmetry": 0.47, "Vzz_axis": "at right angles to c", "isotope": "139La", "quadrupole_coupling_size_MHz": 22.1, "highest_NQR_line_MHz": 4.63}, "Pd1": {"Vzz_1e21_V_per_m2": -5.95, "asymmetry": 0.0, "isotope": "105Pd", "quadrupole_coupling_size_MHz": 95.0, "highest_NQR_line_MHz": 28.5}, "Pd2": {"Vzz_1e21_V_per_m2": 0.64, "asymmetry": 0.34, "isotope": "105Pd", "quadrupole_coupling_size_MHz": 10.3, "highest_NQR_line_MHz": 3.01}, "Sn1": {"Vzz_1e21_V_per_m2": -13.8, "asymmetry": 0.0}, "Sn2": {"Vzz_1e21_V_per_m2": -15.3, "asymmetry": 0.0}, "Sn3": {"Vzz_1e21_V_per_m2": 16.9, "asymmetry": 0.23}, "Ge": {"Vzz_1e21_V_per_m2": -11.4, "asymmetry": 0.0, "isotope": "73Ge", "quadrupole_coupling_size_MHz": 54.1, "highest_NQR_line_MHz": 9.02}}}, "structure": {"cell": {"a": 4.669, "c": 10.643}, "sites": [["La", "2g", 0, 0.5, 0.2462], ["Pd", "1a", 0, 0, 0], ["Pd", "2g", 0, 0.5, 0.6248], ["Sn", "1c", 0.5, 0.5, 0.5], ["Sn", "1d", 0, 0, 0.5], ["Sn", "2g", 0, 0.5, 0.8675], ["Ge", "1b", 0.5, 0.5, 0]], "relaxed_in": "r²SCAN", "starting_structure": "a calculated one from the Alexandria database"}, "ground_state": {"method": "r²SCAN", "program": "our DFT code", "energy_above_hull_meV_per_atom": 63, "magnetic_order": "none"}, "notes_on_the_results": {"notes": ["The gradient at Pd1 and Pd2 is what is left of large parts that cancel. In our repeats of gradients over 0.3 × 10²¹ V/m² that passed our other checks, our DFT code's and VASP's sizes differed by over a quarter at 3 of 36 sites of Pd and 12 of 55 of Pt.", "At Pd1, Pd2, Sn1, Sn2, Sn3 and Ge, a coarser mesh of k-points may change the gradient by up to a quarter, or by 0.04 × 10²¹ V/m² where it is small."]}, "run_times": {"this_property": ["Our DFT code, r²SCAN single point with electric field gradients (10 atoms, 1,690 k-points): 32 s on 16 vCPUs (AMD EPYC).", "Our DFT code, r²SCAN single point with electric field gradients (10 atoms, 784 k-points): 66 s on 4 vCPUs (AMD EPYC).", "Together these used 13 vCPU-minutes."]}}